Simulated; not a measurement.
{"formula": "Sr4PdIr2O9", "space_group": "P1", "property": "spin–orbit splittings at the band edges", "method": {"name": "r²SCAN with spin–orbit coupling", "program": "dft", "known_error": "In our tests on 11 semiconductors with no atom heavier than tellurium, r²SCAN's split-off energies were typically 5% under the measured ones (in Carrier and Wei, arXiv:cond-mat/0403409), while its gaps are usually too narrow, and its spin splittings have had only one test against measurement (Sakano et al., arXiv:1205.3005)."}, "notes": ["The bands, and so the gap, were made self-consistent with spin–orbit coupling, with no atom moved.", "Coordinates of k are in the reciprocal axes of the conventional cell."], "caution": "Some of these results are doubtful; see the notes after them.", "structure": {"cell": {"a": 8.038, "b": 9.713, "c": 9.787, "alpha": 60.62, "beta": 89.8, "gamma": 89.93}, "sites": [["Sr", "1a", 0, 0, 0], ["Sr", "1a", 0.0011, 0.7054, 0.6606], ["Sr", "1a", 0.0048, 0.3684, 0.3577], ["Sr", "1a", 0.2517, 0.0255, 0.3385], ["Sr", "1a", 0.254, 0.6938, 0.01], ["Sr", "1a", 0.255, 0.3758, 0.6565], ["Sr", "1a", 0.4979, 0.6691, 0.6742], ["Sr", "1a", 0.5085, 0.382, 0.3221], ["Sr", "1a", 0.5082, 0.0256, 0.0294], ["Sr", "1a", 0.7487, 0.0579, 0.3437], ["Sr", "1a", 0.7527, 0.339, 0.6929], ["Sr", "1a", 0.7559, 0.6895, 0.9882], ["Pd", "1a", 0.5178, 0.9609, 0.7348], ["Pd", "1a", 0.7523, 0.6973, 0.4078], ["Pd", "1a", 0.9884, 0.2929, 0.0753], ["Ir", "1a", 0.0999, 0.7009, 0.3276], ["Ir", "1a", 0.1688, 0.0405, 0.6618], ["Ir", "1a", 0.3381, 0.3642, 0.9958], ["Ir", "1a", 0.4058, 0.7027, 0.3266], ["Ir", "1a", 0.6436, 0.3625, 0.998], ["Ir", "1a", 0.8633, 0.0373, 0.6649], ["O", "1a", 0.0152, 0.8527, 0.8239], ["O", "1a", 0.0137, 0.0534, 0.4879], ["O", "1a", 0.0145, 0.1953, 0.6903], ["O", "1a", 0.182, 0.1956, 0.0184], ["O", "1a", 0.1811, 0.3816, 0.1427], ["O", "1a", 0.216, 0.523, 0.818], ["O", "1a", 0.2505, 0.7094, 0.4938], ["O", "1a", 0.2521, 0.8679, 0.1633], ["O", "1a", 0.2559, 0.5387, 0.3221], ["O", "1a", 0.2928, 0.2187, 0.5046], ["O", "1a", 0.3222, 0.0197, 0.83], ["O", "1a", 0.3273, 0.8945, 0.6429], ["O", "1a", 0.4902, 0.2008, 0.1833], ["O", "1a", 0.4929, 0.5398, 0.9806], ["O", "1a", 0.4932, 0.338, 0.8402], ["O", "1a", 0.5368, 0.7035, 0.1569], ["O", "1a", 0.5549, 0.538, 0.4922], ["O", "1a", 0.5602, 0.858, 0.3396], ["O", "1a", 0.7107, 0.8822, 0.6508], ["O", "1a", 0.713, 0.0129, 0.8412], ["O", "1a", 0.7337, 0.2195, 0.5043], ["O", "1a", 0.7738, 0.5233, 0.8198], ["O", "1a", 0.7931, 0.3779, 0.1537], ["O", "1a", 0.7947, 0.1857, 0.0225], ["O", "1a", 0.9434, 0.858, 0.3348], ["O", "1a", 0.95, 0.5412, 0.4973], ["O", "1a", 0.9724, 0.6909, 0.1613]], "relaxed_in": "r²SCAN", "starting_structure": "a guess, made by putting other elements into another crystal's structure, and relaxing or resizing it with learned potentials"}, "values": {"r²SCAN_gap_without_the_coupling_eV": 0.57, "r²SCAN_gap_with_the_coupling_eV": 0.65, "valence_top_at": "near k = (0.29, 0, −0.42)", "conduction_bottom_at": "near k = (0.44, −0.04, 0.23)", "valence_spin_splitting_meV": 29, "valence_spin_splitting_coefficient_α_eV_Å": 0.11, "conduction_spin_splitting_meV": 23, "conduction_spin_splitting_coefficient_α_eV_Å": 0.12}, "ground_state": {"method": "r²SCAN", "program": "dft", "energy_above_hull_meV_per_atom": 9, "magnetic_order": "none"}, "notes_on_the_results": {"notes": ["r²SCAN's gap with the coupling, 0.65 eV, is well under HSE06's with spin–orbit coupling, 1.66, which can make the spin splittings many times too large.", "Without the coupling, the conduction edge at the zone-boundary point k = (0.5, 0.5, 0.5) has three levels within 33 meV. With it, the second pair of levels there lies 21 meV higher than the first, and the third 29 meV higher. The closest fit to one threefold level has a split-off energy of under 1 meV. That doesn't count as a value, since unrelated levels can fit so small an energy by chance.", "Without the coupling, the valence edge isn't a threefold level that lies clear of the other bands, so it gets no split-off energy.", "Spins at the valence edge: the band's two branches lie 29 meV apart. The edge lies 0.174 Å⁻¹ from the zone-boundary point k = (0.5, 0, 0.5), where time reversal makes them meet, and 16 meV higher than the band there. Near that point they part by 2αk, with a linear coefficient α of 0.11 eV Å roughly along [3 0 −1] and under 0.05 across it. The spins mix Rashba's pattern with a radial one. Their component along any one axis makes up at most 84% of their squared length, with each direction of k weighted by its splitting squared. But the spin–orbit field that splits the branches keeps less to one axis than the spins do, since they follow it more fully along some axes than along others. The field's share, which is the largest α² over the sum of α² along α's three principal axes, is 80%, and counts as the overall share. Rashba's pattern makes up 75% of the spins' squared length, with the same weights.", "Spins at the conduction edge: the next level's spin isn't opposed to the edge's. The edge and the nearest level with an opposed spin lie 23 meV apart. The edge lies 0.192 Å⁻¹ from the zone-boundary point k = (0.5, 0, 0.5), where time reversal makes them meet, and 6.2 meV lower than the band there. Near that point they part by 2αk, with a linear coefficient α of 0.12 eV Å roughly along [3 −1 1] and next to nothing across it. The edge's offset is partly in a direction with less splitting, and parts the levels only as 0.099 Å⁻¹ would at the largest α. The spins keep mostly to one axis, roughly along [1 3 −1]. Their component along it makes up 100% of their squared length, with each direction of k weighted by its splitting squared. But the spin–orbit field that splits the branches keeps less to one axis than the spins do, since they follow it more fully along some axes than along others. The field's share, which is the largest α² over the sum of α² along α's three principal axes, is 94%, and counts as the overall share. Rashba's pattern makes up 48% of the spins' squared length, with the same weights.", "The remaining notes are on the crystal's structure and ground state.", "In our tests on compounds of Rh, Ir, Pd, Pt or Au with oxygen or a halogen, so narrow a gap in r²SCAN was typically 45 to 65% narrower than HSE06's, which may itself be too wide."]}, "run_times": {"this_property": ["r²SCAN+SOC single point with band energies (48 atoms, 36 k-points, with a search for the band edges over many further k-points): 15 min on 16 vCPUs (Intel Xeon)."]}}